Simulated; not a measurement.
{"formula": "ZrIr", "space_group": "Pm-3m", "property": "a structure, formation energy and energy above competing phases from up to four learned potentials", "method": {"name": "a look by learned potentials, starting from the crystal as relaxed in r²SCAN", "program": "UPET 0.3.1; MACE 0.3.16; ASE 3.30", "run_in": "the learned potential PET-MAD", "as_run": ["Learned potentials relaxed the crystal again, with its symmetry kept, so the structure and all values here come from their relaxations and not from DFT's. They give no moments and no gap. This is PET-MAD's structure."], "in_general": "Up to four learned potentials, and not DFT, relax the crystal, its elements and its likeliest competing phases: PET-MAD 1.6 and PET-OMATPES, which learned r²SCAN, and PET-OMat and MACE-MPA-0, which learned PBE. The first that suits it gives the values. None has dispersion or tells magnetic orders apart. For nine in ten dense, nonmagnetic crystals, volume was within 1% of r²SCAN's, and energy above competing phases within 25 meV per atom. ASE relaxes each structure, and our own scripts compare their energies. A gas is taken as a solid, with a fixed correction to r²SCAN's gas in the potentials that learned that functional."}, "notes": ["potential | learned from | space group | volume (Å³ per atom) | formation energy (eV per atom) | height above the lowest mixture (meV per atom) | height above the formula's lowest other listed structure (meV per atom)", "Fixed settings of the potentials' relaxations of a crystal and its competing phases, unless a run says otherwise: BFGS moves the atoms and the cell together, in steps of up to 0.15 Å, until the forces are under 0.003 eV/Å or ten energies in a row lie within 0.04 meV per atom. It stops after 300 steps, or fewer in a cell of over 20 atoms, and has then settled only if its energy moved by under 2 meV per atom in the last fifth of those steps."], "values": {"volume_in_a_learned_potential_at_its_own_relaxed_structure_in_Å³_per_atom": 18.04, "formation_energy_in_a_learned_potential_at_its_own_relaxed_structures_in_eV_per_atom": -0.844, "energy_above_competing_phases_in_a_learned_potential_at_its_own_relaxed_structures_in_meV_per_atom": 126}, "structure": {"cell": {"a": 3.293}, "sites": [["Zr", "1a", 0, 0, 0], ["Ir", "1b", 0.5, 0.5, 0.5]], "relaxed_in": "r²SCAN", "starting_structure": "a calculated one from the Materials Project"}, "notes_on_the_results": {"notes": ["Learned potentials relaxed the crystal again, with its symmetry kept, so the structure and all values here come from their relaxations and not from DFT's. They give no moments and no gap. This is PET-MAD's structure.", "Relaxed ZrIr: space group Pm-3m, 2 atoms in the primitive cell, 18.04 Å³ per atom, 13.05 g/cm³", "{\"group\": \"Pm-3m\", \"cell\": {\"a\": 3.304}, \"sites\": [[\"Zr\", \"1a\", 0, 0, 0], [\"Ir\", \"1b\", 0.5, 0.5, 0.5]]}", "Neighbours: Zr has 8 Ir at 2.86 Å and 6 Zr at 3.30 Å. Ir has 8 Zr at 2.86 Å and 6 Ir at 3.30 Å.", "PET-MAD | r²SCAN | Pm-3m | 18.04 | −0.844 | 27 | 126", "PET-OMATPES | r²SCAN | Pm-3m | 17.90 | −0.870 | 10 | 133", "PET-OMat | PBE | Pm-3m | 18.06 | −0.791 | −1 | 106", "MACE-MPA-0 | PBE | Pm-3m | 18.30 | −0.764 | −20 | 88", "Each potential's energies are on its own scale. It relaxed the elements too, and the listed phases that were likeliest to compete: 5 compounds of other formulas and 3 other structures of this formula. In PET-MAD the energy above these competing phases is 126 meV per atom, which is the height above the lowest other listed structure.", "In PET-MAD and PET-OMATPES, the lowest mixture is 56% Zr₃Ir₂ (structure by analogy, space group I4/mcm) and 44% Zr₃Ir₅ (structure by analogy, space group Cmmm), by atoms. In PET-OMat and MACE-MPA-0, it is 62% Zr₃Ir₂ (structure by analogy, space group I4/mcm) and 38% ZrIr₂ (from Alexandria, space group I4_1/amd), by atoms. In PET-MAD, PET-OMATPES and PET-OMat, the formula's lowest other listed structure is ZrIr (from the Materials Project, space group Cmcm). In MACE-MPA-0, it is ZrIr (space group Cmcm).", "Relaxing the crystal took 2 steps in PET-MAD, 2 steps in PET-OMATPES (from PET-MAD's result), 2 steps in PET-OMat and 3 steps in MACE-MPA-0."]}, "run_times": {"this_calculation": ["The learned potentials MACE-MPA-0, PET-MAD, PET-OMat and PET-OMATPES, relaxation in each, 12 runs: from 11 s (2 atoms) to 63 s (70 atoms) on 4 vCPUs (AMD EPYC), summing to 6.9 min."]}}